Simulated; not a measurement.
{"material": "amorphous Ta₉₅Hf₅ oxide", "nominal_atomic_percent": {"Hf": 1.44, "O": 71.22, "Ta": 27.34}, "how_its_cells_were_made": "The learned potential PET-MAD-S 1.6 cooled 6 melts of about 100 atoms (starting temperature 4100 to 4400 K) at 91 to 97 K/ps, with its pressure corrected to DFT's, to 45% of their starting temperature, and then to 300 K in a few ps. VASP, in r²SCAN+rVV10 without spin, then relaxed each glass's atoms and volume at 0 K. Springs kept the hot anions from pairing. So fast a quench leaves more disorder than a real glass has, and the composition may really crystallise or unmix.", "cells": 6, "density": {"method": "The volume that VASP's r²SCAN+rVV10 gave after the learned potential's quench.", "known_error": "It was 4% from the measured density (root mean square) in 45 oxide glasses and dense films.", "g_per_cm3": 7.66}, "thermal_conductivity": {"method": "Calculated by the harmonic theory of Allen and Feldman, in r²SCAN+rVV10 without spin, by our plane-wave PAW DFT code. That relaxed each cell's atoms again at its volume, to 0.003 eV/Å, and found its force constants by perturbation theory, at 500 eV and Γ. They were interpolated to 4×4×4 wavevectors, with the long-ranged forces of the Born charges. A mode's diffusivity sums its couplings to the others by the heat flux, and we gave that sum's delta function a Gaussian's standard deviation of 1.1 to 1.2 meV, which is four spacings of the lower half of the modes. The modes have Bose–Einstein statistics, and the structure is frozen at every temperature. Anharmonicity, the long free paths of sound waves, any electrons' heat and a film's interfaces are left out.", "known_error": "It usually reads low, and it failed its check on films. For about 55 bulk oxide glasses at room temperature, it gave a median 0.8 of the measured value, and 0.65 to 1.1 for eight in ten. About a quarter of those were measured as diffusivities, which we multiplied by our own heat capacities. For 19 oxide and nitride films the median was 0.8 too, but that range was 0.5 to 1.6, and it predicted the changes between one laboratory's films no better than assuming none. In–Zn and In–Ga–Zn oxides read 0.45 to 0.75, and no oxide of Hf or Zr could be checked. Other temperatures are nearly unchecked, and the cold values can be much lower still, as Si₃N₄'s was at 100 K.", "numerical_tests": "In tests on three to fourteen oxide cells each, other k-points, a higher cutoff or HSE06 moved the value at 300 K by under 2%. Twice the atoms moved Al₂O₃'s by 2%, and SiO₂'s by −1 ± 8%. VASP's force constants, with our own sum, agreed within 3% in two cells.", "at_300_k_w_per_m_k": 0.674, "its_standard_error_over_the_cells": 0.03, "by_cell_at_300_k_w_per_m_k": {"1": 0.652, "2": 0.795, "3": 0.66, "4": 0.686, "5": 0.634, "6": 0.617}, "thermal_diffusivity_at_300_k_mm2_per_s": 0.303, "by_temperature_w_per_m_k": {"100 K": 0.35, "150 K": 0.472, "200 K": 0.56, "250 K": 0.626, "300 K": 0.674, "400 K": 0.738, "500 K": 0.776, "600 K": 0.799}}, "minimum_thermal_conductivity": {"method": "Cahill and Pohl's formula, for comparison, with the speeds of sound from Voigt's averages of VASP's r²SCAN+rVV10 elastic constants. For those a learned potential proposed how the ions follow a strain.", "known_error": "For about 75 oxides and nitrides, the value at 300 K was a median 1.0 times the measured one, and 0.7 to 1.6 for eight in ten. Such cells' Young's moduli average about a fifth under the measured ones, so the speeds are probably a tenth low.", "longitudinal_and_transverse_speeds_km_per_s": [4.2, 2.35], "at_300_k_w_per_m_k": 0.8, "at_high_temperature_w_per_m_k": 0.86}, "thermodynamics": {"method": "Our harmonic sums over the same r²SCAN+rVV10 modes of our DFT code, at constant volume.", "known_error": "They weren't checked against measurements. They leave out anharmonicity, expansion, the glass transition and the configurational entropy.", "heat_capacity_j_per_g_k": {"100 K": 0.125, "150 K": 0.184, "200 K": 0.229, "250 K": 0.264, "300 K": 0.29, "400 K": 0.325, "500 K": 0.345, "600 K": 0.358}, "vibrational_entropy_at_300_k_j_per_k_and_mole_of_atoms": 20.1, "zero_point_energy_mev_per_atom": 71.8}, "vibrations": {"method": "Our sums over the same harmonic r²SCAN+rVV10 modes and Allen–Feldman diffusivities of our DFT code, with the cells pooled. A participation ratio is 1 where all atoms share a mode's energy equally.", "known_error": "They weren't checked against measurements. In four cells of various glasses, VASP's wavenumbers agreed within about 5 cm⁻¹ (root mean square). So small a cell describes the lowest band poorly, and overstates a localised mode's participation ratio.", "columns": ["per cent of the modes", "their mean diffusivity in mm²/s", "per cent of the conductivity at 300 K", "their mean participation ratio at Γ", "per cent of the infrared intensity at Γ, by the Born charges of every cell"], "by_wavenumber_per_cm": {"0 to 100": [10.9, 0.484, 23.3, 0.25, 0.8], "100 to 200": [17.8, 0.332, 25.5, 0.34, 4.9], "200 to 300": [15.7, 0.279, 17.5, 0.38, 13.0], "300 to 400": [13.7, 0.28, 13.7, 0.35, 13.8], "400 to 500": [12.2, 0.198, 7.5, 0.26, 12.7], "500 to 600": [7.7, 0.19, 3.8, 0.18, 15.4], "600 to 700": [9.3, 0.234, 4.6, 0.21, 26.5], "700 to 800": [3.9, 0.201, 1.3, 0.18, 6.7], "800 to 900": [4.2, 0.36, 2.0, 0.23, 3.8], "900 to 1000": [4.1, 0.194, 0.8, 0.15, 2.1], "1000 to 1100": [0.5, 0.052, 0.0, 0.06, 0.2]}}, "dielectric_response": {"method": "Perturbation theory in r²SCAN+rVV10 by our DFT code, on a shifted 2×2×2 mesh, with the ions' part from the harmonic modes at Γ. One soft mode can dominate that part in a cell, so these are medians over every cell.", "known_error": "These weren't themselves checked against measurements. In 356 oxide cells both constants were a median 2% above those of a method in VASP, whose static constant erred by about 25% against measured oxides. That one was 1.6 to 1.8 times too high for five of nine films with much La or Zr, and only 0.4 to 0.6 of the four highest measured constants, those of Nb₂O₅, SrTa₂O₆, LaLuO₃ and a bismuth borate.", "electronic_dielectric_constant": 4.31, "static_dielectric_constant": 19.9, "mean_born_charges_e": {"Hf": 5.37, "O": -2.51, "Ta": 6.25}}, "run_times": ["r²SCAN+rVV10 relaxation, perturbation theory with a field and Allen–Feldman sums in our DFT code, 6 runs (97 to 101 atoms): 553 to 693 s each on 16 vCPUs (AMD EPYC)."]}